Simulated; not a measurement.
{"formula": "ZrIr", "space_group": "Pm-3m", "property": "relaxed structure and ground state", "method": {"name": "r²SCAN+D3", "program": "dft", "in_general": "The crystal is relaxed with density functional theory in a plane-wave PAW code, using r²SCAN+D3, with spin. That is r²SCAN, a meta-GGA functional, with the D3(BJ) correction for dispersion forces. DFT starts from a learned potential's guess (PET-MAD or PET-OMat) where that lies near the starting structure, and from the starting structure too where the guess goes far. A few collinear magnetic orders are tried wherever a moment survives, and the relaxation keeps the starting symmetry unless such an order lowers it. All this is at 0 K, for perfectly ordered crystals, without zero-point energy, spin–orbit coupling or a Hubbard U. D3 adds an attraction between pairs of atoms, whose strength goes by their elements and their numbers of neighbours. It is used with Becke–Johnson damping and without its three-body term. D4 has one, but its pair terms differ too, since they depend on charges and have other fitted numbers. In the binding between layers, chains or molecules, that difference outweighed the triples in about half of 38 crystals that we compared. For some elements the pairs' strength can change abruptly with the number of neighbours, which put steps of up to 75 meV per atom in the energies of their measured crystals as we scaled the cells. Such steps turned up with Cr, Mn, Fe, Co, Ni, Ge, Mo, Tc, Ru, Pd, In, Sn, W, Re, Tl and Pb, though seldom with some of them."}, "structure": {"cell": {"a": 3.279}, "sites": [["Zr", "1a", 0, 0, 0], ["Ir", "1b", 0.5, 0.5, 0.5]], "relaxed_in": "r²SCAN+D3", "starting_structure": "a calculated one from the Materials Project", "before_relaxation": {"space_group": "Pm-3m", "cell": {"a": 3.317}, "sites": [["Zr", "1a", 0, 0, 0], ["Ir", "1b", 0.5, 0.5, 0.5]]}}, "values": {"volume_Å3_per_atom": 17.62, "density_g_per_cm3": 13.35, "formation_energy_eV_per_atom": -0.844, "band_gap_eV": 0.0, "magnetic_order": "none"}, "notes_on_the_results": {"notes": ["Relaxed ZrIr: space group Pm-3m, 2 atoms in the primitive cell, 17.62 Å³ per atom, 13.35 g/cm³", "Neighbours: Zr has 8 Ir at 2.84 Å and 6 Zr at 3.28 Å. Ir has 8 Zr at 2.84 Å and 6 Ir at 3.28 Å.", "Formation energy: −0.844 eV per atom, from ω-Zr (space group P6/mmm; r²SCAN+D3 puts this form 16 meV per atom lower than hcp Zr) and fcc Ir (space group Fm-3m).", "Magnetism: no moments.", "This is the lowest state found from six collinear starts. On the structure relaxed from parallel spins, rougher runs with fewer k-points give the states these energies in meV per Ir: parallel, −0.5; no moments, 0. With each relaxed and with the full k-points, the lowest of them loses its moments.", "Band gap (r²SCAN+D3): none, so it is a metal. The density of states at the Fermi level, averaged over about 0.1 eV, is 0.86 per eV per atom."]}, "run_times": {"this_calculation": ["The learned potential PET-MAD, first guess at the structure, which DFT may not use (2 atoms): 11 s on 4 vCPUs (Intel Xeon).", "r²SCAN+D3 single point, 13 runs: from 3 s (2 atoms, 256 k-points, spin-polarised) to 17 s (4 atoms, 1,024 k-points, spin-polarised, light settings) on 4 vCPUs (AMD EPYC), summing to 1.8 min.", "r²SCAN+D3 relaxation, 6 runs (2 atoms): from 10 s (2,916 k-points, 5 steps) to 25 s (5,488 k-points, spin-polarised, 5 steps) on 4 vCPUs (AMD EPYC), summing to 95 s.", "r²SCAN+D3 single point with band energies (2 atoms, 1,372 k-points, bands at 204 k-points): 6 s on 4 vCPUs (AMD EPYC).", "s-dftd3, D3 dispersion energies at several volumes (2 atoms): 1 s on 4 vCPUs (AMD EPYC).", "Together these used 15 vCPU-minutes."]}}